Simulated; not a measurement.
{"formula": "Ca2PbSnCl8", "space_group": "P2/m", "property": "orbital make-up of the electronic states", "method": {"name": "r²SCAN+rVV10, with Löwdin's projections of the states", "program": "our DFT code", "known_error": "In our tests on 61 crystals, our DFT code and VASP agreed within 0.05 eV on a centre and 1 point on a share nine times in ten, but another choice of orbitals often changes a share by 10 to 60% of itself, and typically moves a centre by 0.1 eV, or by 0.3 for an early metal's d and 0.7 for a metal's p."}, "notes": ["Our DFT code projects the states on free atoms' orbitals, made orthogonal by Löwdin's method, and our own script averages over energy, so counts and shares are approximate.", "A shell's centre is the mean energy of the middle 80% of its filled states, over all its element's atoms, and its marks are the means around their 10% and 90% points. Its count includes its share of the bonds, so a formally empty shell has one too.", "Energies are from the valence-band top, and states are counted down to −17 eV. A shell may have gaps between its marks, so its centre is a mean and needn't be a level. Weight in a distant band can pull a mark far out, and the centre too.", "The shares of the highest filled and the lowest empty state are means over any states that are degenerate with them. Those within 0.3 eV can differ, since a flatter band nearby can outweigh that state.", "The rest of the states lies in shells that aren't named, such as most elements' outer s, or in no orbital, as between the atoms. Most metals' empty p shells aren't projected on, so their neighbours' counts and shares take in part of that weight.", "The empty d shell of Ca is projected on for the shares, and not for the counts.", "The d shell of Ca is wide enough to take in part of the neighbours' states, so its weight in the filled states can be too high.", "These states are calculated without spin–orbit coupling, which would split Pb 6p and Sn 5p.", "The remaining notes are on the crystal's structure and ground state.", "Without spin–orbit coupling, the gap in r²SCAN+rVV10 of a halide of Tl or Pb is typically about 10% too narrow.", "With spin–orbit coupling a gap in r²SCAN+rVV10 is usually too narrow, so it needn't be nearer the real one than the gap without."], "structure": {"cell": {"a": 6.322, "b": 8.418, "c": 6.563, "beta": 90.06}, "sites": [["Ca", "2i", 0, 0.2514, 0], ["Pb", "1g", 0.5, 0, 0.5], ["Sn", "1h", 0.5, 0.5, 0.5], ["Cl", "2m", 0.2353, 0, 0.1417], ["Cl", "2n", 0.2369, 0.5, 0.1473], ["Cl", "4o", 0.2431, 0.2539, 0.6573]], "relaxed_in": "r²SCAN+rVV10", "starting_structure": "a calculated one from the Alexandria database"}, "values": {"filled_shells": {"Pb 6s": {"electrons_per_atom": 2.0, "centre_eV": -6.41, "lower_mark_eV": -8.1, "upper_mark_eV": -1.0}, "Pb 6p": {"electrons_per_atom": 1.2, "centre_eV": null, "lower_mark_eV": null, "upper_mark_eV": -2.7}, "Sn 5s": {"electrons_per_atom": 2.0, "centre_eV": -4.35, "lower_mark_eV": -7.1, "upper_mark_eV": -0.2}, "Sn 5p": {"electrons_per_atom": 1.3, "centre_eV": null, "lower_mark_eV": null, "upper_mark_eV": -2.8}, "Cl 3p": {"electrons_per_atom": 5.6, "centre_eV": -2.49, "lower_mark_eV": -3.7, "upper_mark_eV": -1.5}}, "shares_within_0.3_eV_of_the_valence_band_top_percent": {"Cl 3p": 62, "Sn 5s": 32, "Ca 3d": 2, "Pb 6s": 1, "the rest": 3}, "shares_within_0.3_eV_of_the_conduction_band_bottom_percent": {"Pb 6p": 39, "Sn 5p": 38, "Cl 3p": 7, "Ca 3d": 2, "the rest": 14}, "shares_of_the_highest_filled_state_percent": {"Cl 3p": 65, "Sn 5s": 32, "Ca 3d": 1, "the rest": 2}, "shares_of_the_lowest_empty_state_percent": {"Pb 6p": 40, "Sn 5p": 37, "Cl 3p": 5, "Ca 3d": 2, "the rest": 16}}, "ground_state": {"method": "r²SCAN+rVV10", "program": "our DFT code", "energy_above_hull_meV_per_atom": 50, "magnetic_order": "none"}, "notes_on_the_results": {"notes": ["Part of Pb 6p lies far down, among the s bands, which pull its lower mark down to −14.7 eV, and can pull its centre too, which comes out at −5.19 eV, so neither is given as a value.", "Part of Sn 5p lies far down, among the s bands, which pull its lower mark down to −14.7 eV, and can pull its centre too, which comes out at −5.14 eV, so neither is given as a value."]}, "run_times": {"this_property": ["Our DFT code, r²SCAN+rVV10 single point with density of states, 2 runs (12 atoms, 48 k-points, 567-point k-mesh for the density of states): 38 to 41 s each on 16 vCPUs (Intel Xeon).", "Of these, the runs added for the analysis of the shells (methods run: r²SCAN+rVV10) used 11 vCPU-minutes.", "Of these, the runs added for the analysis of the band edges (methods run: r²SCAN+rVV10) used 10 vCPU-minutes.", "A calculation may also rest on runs that weren't added for it."]}}